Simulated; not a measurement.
{"material": "In(101) on Mo₂N(101) (anti-anatase structure)", "family": "metal films on conducting carbides and nitrides", "design": {"metal": "In(101)", "substrate": "Mo2N(101)"}, "interface": "In(101) on Mo₂N(101) (anti-anatase structure)", "metal_structure": "body-centred tetragonal", "model": "A clean film on a clean face, at 0 K. It is strained to a common cell with at least six of its atoms to a layer, and never to a smaller one or a multiple of that, even where the two lattices match, so it usually meets the face at many different sites. The work of adhesion is the work to part them, or twice the metal's surface energy if that is less. The contact angle follows from it by the Young–Dupré equation.", "method": "r²SCAN+rVV10 with PAW at 450 eV, in the DFT code. The learned potential PET-MAD searched for the face's reconstruction and the film's placing, and DFT relaxed the lowest that it found, with the ceramic's lower half held and the film's outer layers rigid. There is no dipole correction. Each material's crystal and surface energy, and an insulator's band edges, were calculated once beforehand, and aren't among this design's timed runs.", "check_against_measurements": {"summary": "The work of adhesion was compared with published wetting, mostly read at second hand (Samsonov 1980, Xiao 1996, Nicholas 1998, Frage 2002, and others). Nearly all is of liquid drops, whose works were divided by 0.78, the median ratio of the liquids' measured tensions to the calculated surface energies. Only six pairs on these crystals were scored, too few for a verdict. Changes between Ag, Cu, Co and Ni on TiN were 0.89 J/m² off, against 1.68 for predicting none. The one change of substrate was 2.7 J/m² off, against a single doubtful angle for Co on ZrN, so the least change is supported only for a change of metal. On TiN and TiC, Ag, Cu, Co and Sn came out 0.5 to 1.2 J/m² too high. Pairs that reacted in the laboratory or were disputed were left out, though some are allowed here, such as Co on TiC. The angle was not scored, and the height is unchecked. Those six are all on the rock salt structure. Two that were found later, Cu on Mo₂C and Ag on Ti₂SnC, were missed by 0.1 and 0.2 J/m². The second was calculated to wet fully, so its value is just twice silver's surface energy. The other structures are unchecked, as are films of Sb, Bi and compounds.", "properties": {"work of adhesion": {"bar": "missed, with an error in a change of 1.30 J/m² where at most 0.45 was allowed, on 4 independent changes where 8 were needed", "least_change_taken_as_resolved": "1.5 J/m²"}}}, "caution": "Some of these results are doubtful; see the notes after them.", "work_of_adhesion_J_per_m2": 1.03, "work_to_part_J_per_m2": 2.03, "work_to_part_before_sides_relax_J_per_m2": 2.48, "work_to_part_by_PET_MAD_J_per_m2": 1.59, "given_back_as_sides_relax_J_per_m2": {"film": 0.25, "ceramic": 0.2}, "contact_angle_degrees": 0, "metal_surface_energy_J_per_m2": 0.52, "ceramic_surface_energy_mean_of_both_faces_J_per_m2": 2.63, "first_layer_above_highest_ceramic_atom_angstrom": 1.86, "first_layer_to_nearest_ceramic_atom": {"In–Mo": {"least_angstrom": 2.82, "mean_angstrom": 2.91, "film_atoms": 10, "film_atoms_near_the_least": 10, "near_means_within_angstrom": 0.35}, "In–N": {"least_angstrom": 2.32, "mean_angstrom": 2.9, "film_atoms": 10, "film_atoms_near_the_least": 4, "near_means_within_angstrom": 0.35}}, "in_the_top_angstrom_of_a_cell_of_the_bare_face": "1 N and 1 Mo", "area_angstrom2": 95.3, "film_principal_strains": [0.0226, -0.0191], "angle_as_laid_between_film_shortest_in_plane_bond_and_face_shortest_repeat_degrees": 8.0, "k_mesh": [3, 3, 1], "crystals": ["Mo₂N is indexed in I41/amd, with a = 4.248 Å, c = 7.903 Å, as DFT relaxed it. It started from the Crystallography Open Database's entry 1541975, which PET-MAD relaxed first."], "structure_relaxed_by_PET_MAD": {"cell_angstrom": [[-8.11, 3.839, 0.0], [-0.489, -11.518, 0.0], [0.0, 0.0, 31.474]], "elements": ["Mo", "Mo", "Mo", "Mo", "Mo", "N", "N", "N", "N", "N", "N", "N", "N", "N", "N", "Mo", "Mo", "Mo", "Mo", "Mo", "Mo", "Mo", "Mo", "Mo", "Mo", "Mo", "Mo", "Mo", "Mo", "Mo", "Mo", "Mo", "Mo", "Mo", "Mo", "N", "N", "N", "N", "N", "N", "N", "N", "N", "N", "Mo", "Mo", "Mo", "Mo", "Mo", "Mo", "Mo", "Mo", "Mo", "Mo", "Mo", "Mo", "Mo", "Mo", "Mo", "Mo", "Mo", "Mo", "Mo", "Mo", "N", "N", "N", "N", "N", "N", "N", "N", "N", "N", "Mo", "Mo", "Mo", "Mo", "Mo", "Mo", "Mo", "Mo", "Mo", "Mo", "Mo", "Mo", "Mo", "Mo", "Mo", "In", "In", "In", "In", "In", "In", "In", "In", "In", "In", "In", "In", "In", "In", "In", "In", "In", "In", "In", "In", "In", "In", "In", "In", "In", "In", "In", "In", "In", "In", "In", "In", "In", "In", "In", "In", "In", "In", "In", "In"], "positions_angstrom": [[-4.032, -7.499, 5.693], [-2.215, -3.659, 5.693], [-7.178, -3.659, 5.693], [-0.397, 0.18, 5.693], [-5.361, 0.18, 5.693], [-3.122, -5.582, 5.5], [-1.305, -1.743, 5.5], [-6.268, -1.743, 5.5], [-8.086, -5.582, 5.5], [-4.451, 2.096, 5.5], [-5.716, -6.705, 6.407], [-3.898, -2.866, 6.407], [-0.752, -6.705, 6.407], [-2.081, 0.973, 6.407], [-7.044, 0.973, 6.407], [-4.762, -4.809, 6.519], [-2.945, -0.969, 6.519], [-7.908, -0.969, 6.519], [-1.616, -8.648, 6.519], [-6.091, 2.87, 6.519], [-7.304, -5.95, 7.386], [-5.486, -2.111, 7.386], [-2.34, -5.95, 7.386], [-3.668, 1.728, 7.386], [-0.522, -2.111, 7.386], [-4.649, -7.211, 8.244], [-2.832, -3.372, 8.244], [-7.795, -3.372, 8.244], [-1.014, 0.467, 8.244], [-5.978, 0.467, 8.244], [-5.272, -4.564, 9.161], [-3.454, -0.724, 9.161], [-0.308, -4.564, 9.161], [-2.126, -8.403, 9.161], [-6.6, 3.115, 9.161], [-6.294, -6.432, 9.241], [-4.476, -2.593, 9.241], [-1.33, -6.432, 9.241], [-2.659, 1.246, 9.241], [-7.623, 1.246, 9.241], [-3.81, -7.596, 10.17], [-1.993, -3.756, 10.17], [-6.956, -3.756, 10.17], [-0.175, 0.083, 10.17], [-5.139, 0.083, 10.17], [-2.989, -5.634, 10.222], [-1.172, -1.795, 10.222], [-6.135, -1.795, 10.222], [-7.953, -5.634, 10.222], [-4.318, 2.044, 10.222], [-5.508, -6.794, 11.191], [-3.687, -2.962, 11.176], [-0.535, -6.798, 11.196], [-1.862, 0.876, 11.185], [-6.815, 0.894, 11.193], [-5.945, -4.254, 12.075], [-4.094, -0.424, 11.98], [-0.916, -4.252, 11.95], [-2.756, -8.107, 11.985], [-7.245, 3.44, 12.055], [-3.522, -5.361, 12.819], [-1.83, -1.465, 12.94], [-6.803, -1.522, 13.008], [-0.494, -9.207, 13.034], [-4.897, 2.343, 12.844], [-4.454, -7.317, 12.92], [-2.603, -3.46, 12.89], [-7.646, -3.504, 12.978], [-0.834, 0.357, 12.977], [-5.771, 0.298, 12.919], [-5.106, -4.578, 15.323], [-4.293, -1.76, 15.772], [-1.168, -5.348, 15.763], [-3.098, -9.319, 15.795], [-6.568, 2.74, 15.438], [-5.904, -6.32, 13.981], [-4.238, -2.962, 14.0], [-1.152, -6.518, 13.989], [-2.515, 1.093, 13.976], [-7.176, 1.274, 13.998], [-3.44, -7.725, 14.626], [-1.407, -3.78, 14.536], [-6.865, -3.881, 14.814], [-8.56, -7.728, 14.791], [-4.737, -0.22, 14.62], [-3.314, -5.324, 15.596], [-2.246, -1.604, 15.565], [-7.263, -1.458, 15.66], [-1.077, -9.217, 15.592], [-4.744, 2.076, 15.701], [-12.737, -7.762, 17.596], [-8.364, -10.213, 16.89], [-14.3, -5.299, 18.608], [-11.124, -11.276, 17.943], [-7.761, -12.58, 18.571], [-12.898, -14.81, 17.552], [-9.693, -14.717, 17.395], [-14.016, -10.821, 17.339], [-9.722, -7.559, 17.553], [-7.459, -17.444, 17.217], [-11.204, -8.326, 20.359], [-8.082, -8.388, 20.732], [-12.144, -5.115, 20.678], [-9.697, -11.166, 20.663], [-14.269, -7.664, 20.768], [-11.466, -13.775, 20.15], [-8.407, -14.571, 20.679], [-13.193, -10.869, 20.479], [-9.808, -17.109, 19.74], [-14.719, -13.61, 20.367], [-12.725, -6.837, 23.275], [-9.432, -7.221, 23.275], [-14.249, -3.766, 23.275], [-11.201, -9.909, 23.275], [-7.908, -10.293, 23.275], [-12.969, -12.596, 23.275], [-9.677, -12.98, 23.275], [-14.494, -9.525, 23.275], [-11.445, -15.668, 23.275], [-8.152, -16.051, 23.275], [-12.65, -8.869, 25.974], [-9.358, -9.253, 25.974], [-14.174, -5.797, 25.974], [-11.126, -11.94, 25.974], [-7.834, -12.324, 25.974], [-12.895, -14.628, 25.974], [-9.602, -15.012, 25.974], [-14.419, -11.556, 25.974], [-10.882, -6.181, 25.974], [-8.078, -18.083, 25.974]]}, "structure_relaxed_by_DFT": {"cell_angstrom": [[-8.11, 3.839, 0.0], [-0.489, -11.518, 0.0], [0.0, 0.0, 31.474]], "elements": ["Mo", "Mo", "Mo", "Mo", "Mo", "N", "N", "N", "N", "N", "N", "N", "N", "N", "N", "Mo", "Mo", "Mo", "Mo", "Mo", "Mo", "Mo", "Mo", "Mo", "Mo", "Mo", "Mo", "Mo", "Mo", "Mo", "Mo", "Mo", "Mo", "Mo", "Mo", "N", "N", "N", "N", "N", "N", "N", "N", "N", "N", "Mo", "Mo", "Mo", "Mo", "Mo", "Mo", "Mo", "Mo", "Mo", "Mo", "Mo", "Mo", "Mo", "Mo", "Mo", "Mo", "Mo", "Mo", "Mo", "Mo", "N", "N", "N", "N", "N", "N", "N", "N", "N", "N", "Mo", "Mo", "Mo", "Mo", "Mo", "Mo", "Mo", "Mo", "Mo", "Mo", "Mo", "Mo", "Mo", "Mo", "Mo", "In", "In", "In", "In", "In", "In", "In", "In", "In", "In", "In", "In", "In", "In", "In", "In", "In", "In", "In", "In", "In", "In", "In", "In", "In", "In", "In", "In", "In", "In", "In", "In", "In", "In", "In", "In", "In", "In", "In", "In"], "positions_angstrom": [[-4.032, -7.499, 5.693], [-2.215, -3.659, 5.693], [-7.178, -3.659, 5.693], [-0.397, 0.18, 5.693], [-5.361, 0.18, 5.693], [-3.122, -5.582, 5.5], [-1.305, -1.743, 5.5], [-6.268, -1.743, 5.5], [-8.086, -5.582, 5.5], [-4.451, 2.096, 5.5], [-5.716, -6.705, 6.407], [-3.898, -2.866, 6.407], [-0.752, -6.705, 6.407], [-2.081, 0.973, 6.407], [-7.044, 0.973, 6.407], [-4.762, -4.809, 6.519], [-2.945, -0.969, 6.519], [-7.908, -0.969, 6.519], [-1.616, -8.648, 6.519], [-6.091, 2.87, 6.519], [-7.304, -5.95, 7.386], [-5.486, -2.111, 7.386], [-2.34, -5.95, 7.386], [-3.668, 1.728, 7.386], [-0.522, -2.111, 7.386], [-4.649, -7.211, 8.244], [-2.832, -3.372, 8.244], [-7.795, -3.372, 8.244], [-1.014, 0.467, 8.244], [-5.978, 0.467, 8.244], [-5.272, -4.564, 9.161], [-3.454, -0.724, 9.161], [-0.308, -4.564, 9.161], [-2.126, -8.403, 9.161], [-6.6, 3.115, 9.161], [-6.294, -6.432, 9.241], [-4.476, -2.593, 9.241], [-1.33, -6.432, 9.241], [-2.659, 1.246, 9.241], [-7.623, 1.246, 9.241], [-3.81, -7.596, 10.17], [-1.993, -3.756, 10.17], [-6.956, -3.756, 10.17], [-0.175, 0.083, 10.17], [-5.139, 0.083, 10.17], [-2.989, -5.634, 10.222], [-1.172, -1.795, 10.222], [-6.135, -1.795, 10.222], [-7.953, -5.634, 10.222], [-4.318, 2.044, 10.222], [-5.485, -6.804, 11.164], [-3.676, -2.964, 11.154], [-0.507, -6.794, 11.172], [-1.839, 0.886, 11.159], [-6.793, 0.883, 11.179], [-5.926, -4.278, 12.044], [-4.084, -0.439, 11.961], [-0.905, -4.275, 11.949], [-2.75, -8.125, 11.956], [-7.221, 3.431, 12.015], [-3.554, -5.367, 12.783], [-1.853, -1.45, 12.946], [-6.788, -1.555, 13.001], [-0.509, -9.186, 13.016], [-4.893, 2.336, 12.83], [-4.448, -7.335, 12.902], [-2.61, -3.471, 12.862], [-7.629, -3.523, 12.962], [-0.835, 0.354, 12.941], [-5.777, 0.279, 12.917], [-5.131, -4.649, 15.281], [-4.262, -1.806, 15.704], [-1.2, -5.379, 15.684], [-3.159, -9.352, 15.777], [-6.559, 2.725, 15.339], [-5.923, -6.395, 13.922], [-4.226, -2.946, 13.96], [-1.156, -6.551, 13.925], [-2.499, 1.077, 13.945], [-7.18, 1.243, 13.979], [-3.43, -7.742, 14.627], [-1.418, -3.793, 14.513], [-6.878, -3.906, 14.813], [-8.526, -7.66, 14.725], [-4.743, -0.23, 14.612], [-3.371, -5.38, 15.595], [-2.258, -1.618, 15.567], [-7.3, -1.503, 15.639], [-1.13, -9.26, 15.653], [-4.771, 2.047, 15.708], [-12.643, -7.698, 17.562], [-8.416, -10.326, 16.806], [-14.416, -5.234, 18.485], [-11.172, -11.427, 17.97], [-7.742, -12.551, 18.56], [-12.788, -14.806, 17.682], [-9.599, -14.675, 17.336], [-14.007, -10.813, 17.317], [-9.591, -7.669, 17.527], [-7.394, -17.485, 17.151], [-11.169, -8.199, 20.35], [-8.1, -8.187, 20.588], [-12.146, -4.961, 20.468], [-9.651, -10.987, 20.544], [-14.198, -7.49, 20.595], [-11.665, -13.539, 20.498], [-8.568, -14.464, 20.6], [-13.258, -10.682, 20.412], [-9.898, -16.93, 19.437], [-14.934, -13.353, 20.326], [-12.718, -6.799, 23.104], [-9.425, -7.183, 23.104], [-14.242, -3.728, 23.104], [-11.194, -9.87, 23.104], [-7.901, -10.254, 23.104], [-12.963, -12.558, 23.104], [-9.67, -12.942, 23.104], [-14.487, -9.486, 23.104], [-11.438, -15.629, 23.104], [-8.146, -16.013, 23.104], [-12.644, -8.831, 25.804], [-9.351, -9.214, 25.804], [-14.168, -5.759, 25.804], [-11.119, -11.902, 25.804], [-7.827, -12.286, 25.804], [-12.888, -14.59, 25.804], [-9.595, -14.973, 25.804], [-14.412, -11.518, 25.804], [-10.875, -6.143, 25.804], [-8.071, -18.045, 25.804]]}, "work_of_adhesion_is_capped": "The calculated work to part is larger than the metal's own work of cohesion, so the work of adhesion is the latter. The work to part is the interface's, and a margin of under about 0.1 J/m² doesn't settle which would break first.", "notes_on_the_results": {"warnings": ["The first layer's atoms have moved sideways against one another by 0.9 Å in rms, so that layer has turned or rearranged under the rest of the film, and the results are for that structure. In PET-MAD this placing takes 1.59 J/m² to part, against a median of 1.58 for all 16.", "Relaxed from where they part, the two sides would give 2.11 J/m². The work to part is less, since a side lies lower when it's relaxed as it was first made."]}, "run_times": ["search of a film's placings with PET-MAD (130 atoms): 198 s on 16 vCPUs (AMD EPYC).", "r²SCAN+rVV10 relaxation of a slab, 5 runs (40 to 130 atoms): 40 to 1,088 s each on 16 vCPUs (AMD EPYC, Intel Xeon)."]}